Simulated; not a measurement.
{"title": "On amorphous AlF₃, SiCl₂(CH₃)₂ hands one Cl to one Al atom, and leaves with one of the surface's halogen atoms", "sort": "barrier of a ligand exchange", "process": "A model of a step in thermal atomic layer etching. Materials and reagents are varied systematically, so this pair needn't be a known or workable etch.", "equation": "F* + SiCl₂(CH₃)₂ → Cl* + SiFCl(CH₃)₂", "notation": "A star marks what is bound to the surface. Each gas is the one written molecule, though some would condense or form dimers, as those of Al and Ga do strongly.", "surface": "amorphous AlF₃. The reacting atom is one of the top Al atoms, chosen for its low coordination. It starts with 5 F as neighbours, of which 1 F is terminal. Only paths that hand the ligand to that atom were searched.", "series": [{"series": "On fluorides and fluorinated surfaces, SiCl₂(CH₃)₂ hands one Cl to a metal atom, and leaves with one of the surface's halogen atoms", "what_changes": "the surface", "here": "amorphous AlF₃"}, {"series": "On surfaces of AlF₃, SiCl₂(CH₃)₂ hands one Cl to a metal atom, and leaves with one of the surface's halogen atoms", "what_changes": "the face or the site", "here": "amorphous AlF₃"}, {"series": "On amorphous AlF₃, a reagent hands one Cl to one Al atom, and leaves with one of the surface's halogen atoms", "what_changes": "the reagent", "here": "SiCl₂(CH₃)₂"}, {"series": "On amorphous AlF₃, a compound of Si hands one Cl to one Al atom, and leaves with one of the surface's halogen atoms", "what_changes": "the ligands that stay", "here": "SiCl₂(CH₃)₂"}], "method": {"slab": "The slab is the lowest of 16 melts that were quenched within about 25 ps by the learned potential PET-MAD with D3(BJ). Both its sides were relaxed in r²SCAN+rVV10 before its lowest atoms were held. For this record DFT relaxed all but the 46 held atoms of the slab's 104 (Al₂₆F₇₈), in a periodic cell of 11.80 by 11.80 Å at 90° (1.39 nm²) that is 27.5 Å high.", "dft": "Plane-wave PAW DFT, with a cutoff of 570 eV (around which the plane waves fade out), the Γ point alone, Gaussian smearing of 0.02 eV and a dipole correction. Each gas is one molecule in a box, at the same cutoff. Structures were converged on r²SCAN+rVV10's own forces, to 0.03 eV/Å unless a doubt says otherwise, by our optimiser, in which a learned potential only chooses the next point. Each energy is then a single point with a search for lower electronic states, magnetic ones included. The values in HSE06-D3(BJ), rev-vdW-DF2, RPBE and ωB97M-V are such single points on r²SCAN+rVV10's structures, and not those methods' own minima or saddles. RPBE has no dispersion term, so can put a state that dispersion binds, as it does a large adsorbed molecule, far too high.", "search": "Paths were searched with the potential PET-MAD (PET-MAD-S 1.6, learned from r²SCAN without spin), with D3(BJ) added. From 30 choices of reacting atoms it relaxed 224 poses with the bonds half made, tried to climb from 35 of them to saddles, and drove the bonds from 20 other starts, and found 22 paths, repeats included. The choices were of these sorts: Si goes to a terminal F of the same Al atom; Si goes to a bridging F of the same Al atom; Si goes to a bridging F that isn't bonded to that Al atom. 6 of the lowest paths were then tried in DFT. The record gives one that runs downhill from the gas if there is one, and otherwise the lowest, preferring those without side reactions. Each saddle has a negative curvature in DFT, and was followed down on both sides. A lower path, or another reaction altogether, may exist. Any barrier between the gas and the path's start wasn't searched for in DFT. Where a path's products lie above its saddle, it was ranked mostly by their energy in the potential. The potential also searched for deeper bound states, from about 30 starts in which the ligand had already passed. In r²SCAN+rVV10, none had a rise to the products over 0.1 eV above the path's largest.", "zero_point_terms": "They are harmonic, from the vibrations of 17 atoms at and around the reacting bonds, with all the others held.", "warnings": "The optimiser's points go through the program's interface for dynamics, which can warn of a trajectory's energy whenever the search jumps to an unrelated structure. A real change of electronic state at a given structure shows against its single point, and is then listed as a doubt."}, "known_errors": ["This sort missed our check against the temperatures at which chlorosilanes begin to exchange Cl for F on fluoride powders, which tests only an order. Over 14 cases, the path's highest point over the free reagent in r²SCAN+rVV10 put 16 of 22 like pairs (73%) in the measured order, where the mark was 75% and chance gives 50%. No other reagent or sort of surface was tested. Si(CH₃)₄, which doesn't react, lay above SiCl₄ on 5 of the 5 fluorides that have both values, where the mark was 5 of 6. No single step's measured barrier was found.", "A search with twice the effort and another seed led DFT to a highest saddle or a product over 0.1 eV lower in 8 of 28 repeated cases (by up to 1.19 eV), and to another sort of outcome in 3. On bare oxides alone, it found a lower one in 4 of 7. A finer k-mesh changed 14 cases' energies by 0.003 eV on average (0.4% of their mean size), and by at most 0.01.", "Molecules and crystals passed our check of the changes between like cases, against measured or tabulated enthalpies, which include the vibrations that these energies lack. r²SCAN+rVV10's mean errors, with their shares of the enthalpies' mean size, were 0.17 eV (5%) for 19 sublimations of halides, 0.10 eV (9%) for 13 gaseous dimers and adducts, 0.31 eV (33%) for 9 gas reactions that each exchange two to four F for Cl (half of it from InF₃ alone) and 0.33 eV (35%) for 4 reactions that form gaseous acetylacetonates. In the first two groups its values mostly lie above the enthalpies. On r²SCAN+rVV10's structures the four shares were 4, 8, 50 and 52% in HSE06-D3(BJ); 11, 10, 39 and 46% in rev-vdW-DF2; 43, 42, 41 and 53% in RPBE; 4, 5, 35 and 24% in ωB97M-V.", "Energies are electronic ones, extrapolated to no smearing, with no zero-point, thermal or entropy terms and no spin–orbit coupling. They hold for this slab and coverage, and the slab's size wasn't varied for this case."], "doubts": ["An amorphous surface has many unlike sites, and this is one site of one small model.", "Some of these results are doubtful; see the notes after them."], "reacting_bonds": {"site_and_mechanism": "Si goes to a terminal F of the same Al atom", "bonds_to_form": ["Cl106–Al17", "Si105–F99"], "bonds_to_break": ["Si105–Cl106"], "bonds_free_to_break_or_stay": ["F99–Al17"]}, "outcome": "One saddle was found on the path.", "values": [{"quantity": "barrier", "definition": "The energy of the saddle less that of the adsorbed complex. The path itself starts 0.63 eV above the latter, and no barrier between those two was calculated.", "eV": {"r²SCAN+rVV10": 1.36, "HSE06-D3(BJ)": 1.43, "rev-vdW-DF2": 1.28, "RPBE": 1.22, "ωB97M-V": 1.34}, "agreement": "The slab's 4 methods with dispersion span 0.15 eV, or 11% of r²SCAN+rVV10's value.", "zero_point_term_to_add_eV": {"r²SCAN+rVV10": 0.0}}, {"quantity": "saddle's energy from the gas", "definition": "The energy of the saddle less that of the reactants apart. It's negative where the saddle lies below the gas's level.", "eV": {"r²SCAN+rVV10": 0.24, "HSE06-D3(BJ)": 0.31, "rev-vdW-DF2": 0.31, "RPBE": 1.02, "ωB97M-V": 0.24}, "agreement": "The slab's 4 methods with dispersion agree on the sign, and span 0.07 eV, or 29% of r²SCAN+rVV10's value. RPBE, without dispersion, has the same sign as r²SCAN+rVV10.", "zero_point_term_to_add_eV": {"r²SCAN+rVV10": 0.02}}, {"quantity": "reverse barrier", "definition": "The energy of the saddle less that of the path's end.", "eV": {"r²SCAN+rVV10": 0.8, "HSE06-D3(BJ)": 0.84, "rev-vdW-DF2": 0.74, "RPBE": 0.66, "ωB97M-V": 0.84}, "agreement": "The slab's 4 methods with dispersion span 0.10 eV, or 12% of r²SCAN+rVV10's value.", "zero_point_term_to_add_eV": {"r²SCAN+rVV10": 0.01}}, {"quantity": "adsorption energy", "definition": "The energy of the adsorbed complex less that of the reactants apart. It's negative where the gas binds, before it reacts. Only places near the reacting sites were searched.", "eV": {"r²SCAN+rVV10": -1.12, "HSE06-D3(BJ)": -1.11, "rev-vdW-DF2": -0.97, "RPBE": -0.2, "ωB97M-V": -1.1}, "agreement": "The slab's 4 methods with dispersion agree on the sign, and span 0.15 eV, or 13% of r²SCAN+rVV10's value. RPBE, without dispersion, has the same sign as r²SCAN+rVV10.", "zero_point_term_to_add_eV": {"r²SCAN+rVV10": 0.03}}, {"quantity": "reaction energy", "definition": "The energy of the products apart less that of the reactants apart. It's negative where the step releases energy. The surface after was relaxed from this path's end, and may not be in its lowest form.", "eV": {"r²SCAN+rVV10": -0.15, "HSE06-D3(BJ)": -0.14, "rev-vdW-DF2": -0.1, "RPBE": -0.08, "ωB97M-V": -0.16}, "agreement": "The slab's 4 methods with dispersion agree on the sign, and span 0.06 eV, or 40% of r²SCAN+rVV10's value. RPBE, without dispersion, has the same sign as r²SCAN+rVV10.", "zero_point_term_to_add_eV": {"r²SCAN+rVV10": 0.0}}, {"quantity": "reaction energy before anything leaves", "definition": "The energy of the path's end less that of the reactants apart.", "eV": {"r²SCAN+rVV10": -0.56, "HSE06-D3(BJ)": -0.53, "rev-vdW-DF2": -0.43, "RPBE": 0.36, "ωB97M-V": -0.6}, "agreement": "The slab's 4 methods with dispersion agree on the sign, and span 0.17 eV, or 30% of r²SCAN+rVV10's value. RPBE, without dispersion, has the opposite sign to r²SCAN+rVV10.", "zero_point_term_to_add_eV": {"r²SCAN+rVV10": 0.01}}, {"quantity": "desorption energy of what leaves", "definition": "The energy of the products apart less that of the path's end. It includes the surface's relaxation afterwards, and no barrier to it was searched for.", "eV": {"r²SCAN+rVV10": 0.42, "HSE06-D3(BJ)": 0.39, "rev-vdW-DF2": 0.33, "RPBE": -0.44, "ωB97M-V": 0.44}, "agreement": "The slab's 4 methods with dispersion agree on the sign, and span 0.11 eV, or 26% of r²SCAN+rVV10's value. RPBE, without dispersion, has the opposite sign to r²SCAN+rVV10.", "zero_point_term_to_add_eV": {"r²SCAN+rVV10": -0.02}}], "rate_constants": {"about": "log₁₀ of rates in s⁻¹ over one saddle at one site, by harmonic transition-state theory. Each takes its method's energies, and r²SCAN+rVV10's quantum vibrations of the atoms that the zero-point terms cover, with those under 50 cm⁻¹ raised to that. The spread is that of the methods with dispersion. It isn't the whole error, since tunnelling, other paths, anharmonic motion and the other atoms' entropy are left out. None is given where a barrier is too low for the theory, or from a molecule that the method binds by under 3kT. They haven't been checked against measurements, and aren't rates of growth or etching.", "tables": [{"of": "From the gas over the saddle. It's for a free site and an ideal gas at 1 Torr, and holds while adsorbed molecules mostly desorb again. None is given where they would mostly fill the site.", "rates": [{"celsius": 150, "log10_per_second": {"r²SCAN+rVV10": null, "HSE06-D3(BJ)": null, "rev-vdW-DF2": -4.6, "RPBE": -13.1, "ωB97M-V": null}}, {"celsius": 250, "log10_per_second": {"r²SCAN+rVV10": -3.0, "HSE06-D3(BJ)": -3.7, "rev-vdW-DF2": -3.7, "RPBE": -10.6, "ωB97M-V": -3.0}, "spread_in_decades": 0.7}, {"celsius": 350, "log10_per_second": {"r²SCAN+rVV10": -2.5, "HSE06-D3(BJ)": -3.1, "rev-vdW-DF2": -3.1, "RPBE": -8.8, "ωB97M-V": -2.5}, "spread_in_decades": 0.6}]}, {"of": "From the adsorbed complex over the saddle. The molecule can desorb instead, so this doesn't rank gases by how readily they react.", "rates": [{"celsius": 150, "log10_per_second": {"r²SCAN+rVV10": -4.2, "HSE06-D3(BJ)": -5.0, "rev-vdW-DF2": -3.3, "RPBE": -2.5, "ωB97M-V": -3.9}, "spread_in_decades": 1.7}, {"celsius": 250, "log10_per_second": {"r²SCAN+rVV10": -1.1, "HSE06-D3(BJ)": -1.8, "rev-vdW-DF2": -0.4, "RPBE": 0.3, "ωB97M-V": -0.9}, "spread_in_decades": 1.4}, {"celsius": 350, "log10_per_second": {"r²SCAN+rVV10": 1.0, "HSE06-D3(BJ)": 0.4, "rev-vdW-DF2": 1.6, "RPBE": 2.1, "ωB97M-V": 1.2}, "spread_in_decades": 1.2}]}, {"of": "Backwards from the path's end over the saddle. The molecule can desorb instead, so this doesn't rank gases by how readily they react.", "rates": [{"celsius": 150, "log10_per_second": {"r²SCAN+rVV10": 2.2, "HSE06-D3(BJ)": 1.7, "rev-vdW-DF2": 2.8, "RPBE": null, "ωB97M-V": 1.6}, "spread_in_decades": 1.2}, {"celsius": 250, "log10_per_second": {"r²SCAN+rVV10": 4.0, "HSE06-D3(BJ)": 3.6, "rev-vdW-DF2": 4.5, "RPBE": null, "ωB97M-V": 3.6}, "spread_in_decades": 0.9}, {"celsius": 350, "log10_per_second": {"r²SCAN+rVV10": 5.2, "HSE06-D3(BJ)": 4.9, "rev-vdW-DF2": 5.7, "RPBE": null, "ωB97M-V": 4.9}, "spread_in_decades": 0.8}]}]}, "notes": ["Where two minima follow each other on the path, the saddle between them wasn't located. They can differ in conformation or in bonding."], "states": {"about": "All of these are r²SCAN+rVV10's, unless a key names another method. An atom's number is its place in the cell, and a bonded neighbour is any atom within about 1.3 times the sum of the covalent radii, which at a saddle can be a mere contact. Energies count from the surface before the step, with any arriving gas far away. An imaginary wavenumber is from DFT's curvature along a direction that the optimiser's model gave, so its size is a lower limit. A slab's gap and edges are those of the whole thin slab at its k-points, surface states and underside included, so they aren't the material's own. Where a molecule has no bound empty level, its LUMO is a state of its box. The dipole is the whole cell's, and is positive where its positive end is on top.", "in_order": [{"state": "the surface before the step", "is": "a minimum", "lengths_Å": {"F99–Al17": 1.64}, "bonded_neighbours_Å": {"Al17": "F99 1.64, F79 1.80, F37 1.80, F102 1.83, F95 1.86", "F99": "Al17 1.64"}, "bader_charges_e": {"Al17": 2.64, "F99": -0.86}, "gap_eV": {"r²SCAN+rVV10": 6.56, "HSE06-D3(BJ)": 7.94}, "band_edges_from_the_vacuum_eV": {"r²SCAN+rVV10": {"highest_filled": -9.36, "lowest_empty": -2.8}, "HSE06-D3(BJ)": {"highest_filled": -10.57, "lowest_empty": -2.63}}, "dipole_e_Å": 0.62}, {"state": "the arriving gas", "is": "a molecule of SiC₂H₆Cl₂", "lengths_Å": {"Si105–Cl106": 2.06}, "bonded_neighbours_Å": {"Si105": "C108 1.85, C112 1.85, Cl106 2.06, Cl107 2.06", "Cl106": "Si105 2.06"}, "bader_charges_e": {"Si105": 2.97, "Cl106": -0.79}, "homo_lumo_gap_eV": {"r²SCAN+rVV10": 7.34, "HSE06-D3(BJ)": 7.61}}, {"state": "the adsorbed complex", "is": "a minimum off the path, the lowest that was found with the gas whole, which may lie at another site", "energy_eV": -1.12, "lengths_Å": {"Si105–Cl106": 2.17, "Cl106–Al19": 2.42, "Cl106–F74": 2.83}, "bonded_neighbours_Å": {"Al19": "F58 1.78, F40 1.78, F71 1.78, F27 1.78, F74 1.81, Cl106 2.42", "F74": "Al19 1.81, Al15 1.82", "Si105": "C108 1.83, C112 1.84, Cl107 2.04, Cl106 2.17", "Cl106": "Si105 2.17, Al19 2.42"}, "bader_charges_e": {"Al19": 2.64, "F74": -0.89, "Si105": 2.94, "Cl106": -0.79, "sum over the atoms from the gas": 0.07}, "gap_eV": {"r²SCAN+rVV10": 6.31, "HSE06-D3(BJ)": 7.14}, "dipole_e_Å": 1.19, "other_bonds_since_the_reactants": "Al19–Cl106 formed"}, {"state": "the path's start", "is": "a minimum", "energy_eV": -0.49, "lengths_Å": {"Cl106–Al17": 4.42, "Si105–F99": 4.6, "Si105–Cl106": 2.05, "F99–Al17": 1.64}}, {"state": "intermediate 1", "is": "a minimum", "energy_eV": -0.23, "lengths_Å": {"Cl106–Al17": 2.73, "Si105–F99": 2.99, "Si105–Cl106": 2.12, "F99–Al17": 1.67}}, {"state": "the saddle", "is": "a saddle", "energy_eV": 0.24, "lengths_Å": {"Cl106–Al17": 2.26, "Si105–F99": 1.9, "Si105–Cl106": 2.46, "F99–Al17": 1.8}, "angles_deg": {"Si105–Cl106–Al17": 86, "F99–Al17–Cl106": 79, "Cl106–Si105–F99": 72, "Al17–F99–Si105": 121}, "imaginary_wavenumber_per_cm": 87, "bonded_neighbours_Å": {"Al17": "F99 1.80, F37 1.80, F79 1.81, F102 1.92, F95 1.93, Cl106 2.26", "F99": "Al17 1.80, Si105 1.90", "Si105": "C108 1.84, C112 1.86, F99 1.90, Cl107 2.10, Cl106 2.46", "Cl106": "Al17 2.26, Si105 2.46"}, "bader_charges_e": {"Al17": 2.63, "F99": -0.9, "Si105": 2.94, "Cl106": -0.76}, "gap_eV": {"r²SCAN+rVV10": 5.23, "HSE06-D3(BJ)": 6.06}, "dipole_e_Å": 0.86}, {"state": "the path's end", "is": "a minimum", "energy_eV": -0.56, "lengths_Å": {"Cl106–Al17": 2.14, "Si105–F99": 1.66, "Si105–Cl106": 3.63, "F99–Al17": 2.04}, "bonded_neighbours_Å": {"Al17": "F37 1.81, F79 1.81, F95 1.93, F102 1.96, F99 2.04, Cl106 2.14", "F99": "Si105 1.66, Al17 2.04", "Si105": "F99 1.66, C108 1.83, C112 1.84, Cl107 2.05", "Cl106": "Al17 2.14"}, "bader_charges_e": {"Al17": 2.62, "F99": -0.91, "Si105": 3.05, "Cl106": -0.81}, "gap_eV": {"r²SCAN+rVV10": 5.36, "HSE06-D3(BJ)": 6.23}, "dipole_e_Å": 1.09}, {"state": "the surface after the step", "is": "a minimum", "lengths_Å": {"Cl106–Al17": 2.08}, "bonded_neighbours_Å": {"Al17": "F79 1.80, F37 1.81, F102 1.84, F95 1.86, Cl106 2.08", "Cl106": "Al17 2.08"}, "bader_charges_e": {"Al17": 2.61, "Cl106": -0.81}, "gap_eV": {"r²SCAN+rVV10": 5.68, "HSE06-D3(BJ)": 6.56}, "band_edges_from_the_vacuum_eV": {"r²SCAN+rVV10": {"highest_filled": -8.45, "lowest_empty": -2.77}, "HSE06-D3(BJ)": {"highest_filled": -9.15, "lowest_empty": -2.59}}, "dipole_e_Å": 0.65}, {"state": "the leaving gas", "is": "a molecule of SiC₂H₆ClF", "lengths_Å": {"Si105–F99": 1.6}, "bonded_neighbours_Å": {"F99": "Si105 1.60", "Si105": "F99 1.60, C112 1.84, C108 1.84, Cl107 2.06"}, "bader_charges_e": {"F99": -0.87, "Si105": 3.08}, "homo_lumo_gap_eV": {"r²SCAN+rVV10": 7.42, "HSE06-D3(BJ)": 7.71}}]}, "structures": {"about": "Positions in Å of the reacting groups and the atoms that hold them, with the vacuum along +z. The minima and saddles are r²SCAN+rVV10's. The slab is periodic in its plane, so two bonded atoms may be printed a cell apart.", "the path's start": "Al17 8.90 16.93 15.00; F37 7.12 16.93 14.75; F79 10.68 17.06 14.81; F95 8.91 18.77 14.83; F99 8.89 16.35 16.54; F102 8.96 15.66 13.69; Si105 13.17 16.70 18.19; Cl106 12.28 18.39 17.45; Cl107 14.29 17.22 19.83; C108 14.36 16.12 16.86; H109 15.06 15.37 17.21; H110 13.72 15.66 16.10; H111 14.92 17.00 16.53; C112 11.91 15.44 18.62; H113 11.25 15.81 19.41; H114 11.29 15.21 17.75; H115 12.38 14.52 18.96", "the saddle": "Al17 8.92 16.88 15.12; F37 7.15 16.89 14.78; F79 10.70 17.04 14.87; F95 8.94 18.77 14.77; F99 9.06 15.28 15.94; F102 8.98 15.79 13.54; Si105 9.41 15.15 17.81; Cl106 8.75 17.47 17.30; Cl107 8.68 15.55 19.73; C108 11.22 15.46 17.81; H109 11.71 14.61 18.29; H110 11.62 15.54 16.80; H111 11.46 16.36 18.37; C112 8.84 13.39 17.65; H113 7.75 13.33 17.53; H114 9.30 12.91 16.78; H115 9.10 12.85 18.55", "the path's end": "Al17 8.92 16.88 15.16; F37 7.15 16.86 14.76; F79 10.69 16.97 14.86; F95 8.96 18.76 14.76; F99 8.93 14.91 15.71; F102 9.00 15.81 13.51; Si105 8.37 13.74 16.75; Cl106 8.83 17.30 17.26; Cl107 6.40 14.22 17.01; C108 9.35 13.84 18.29; H109 9.04 13.06 18.98; H110 10.40 13.69 18.05; H111 9.23 14.81 18.77; C112 8.50 12.16 15.81; H113 7.98 12.23 14.85; H114 9.54 11.91 15.64; H115 8.04 11.35 16.38"}, "notes_on_the_results": {"doubts": ["The path's start lies 0.63 eV above the adsorbed complex. No path up to it was converged, so a higher saddle may lie there.", "In the adsorbed complex, from which the barrier counts, the gas is bonded to Al19 and not to the reacting site. It binds there by 1.12 eV in r²SCAN+rVV10, so much of that value may be its release, and not the reaction's own barrier."]}, "run_times": ["search for a molecule's low forms with the learned potential OrbMol-v2, 2 runs (11 atoms): 19 s each on 8 vCPUs (AMD EPYC).", "search for the step's paths with the learned potential PET-MAD and D3(BJ) (115 atoms): 4,136 s on 16 vCPUs (Intel Xeon).", "r²SCAN+rVV10 relaxation, with the learned potential PET-MAD choosing the steps, 11 runs (104 to 115 atoms): 37 to 179 s each on 16 vCPUs (AMD EPYC, Intel Xeon).", "r²SCAN+rVV10 single point, with a search for lower electronic states, 15 runs (104 to 115 atoms): 44 to 151 s each on 16 vCPUs (AMD EPYC, Intel Xeon).", "r²SCAN+rVV10 relaxation of a molecule in the DFT code, with the learned potential PET-MAD choosing the steps, 3 runs (11 atoms): 19 to 105 s each on 8 vCPUs (AMD EPYC, Intel Xeon).", "r²SCAN+rVV10 single point of a molecule in the DFT code, with a search for lower electronic states, 5 runs (11 atoms): 28 to 44 s each on 8 vCPUs (AMD EPYC, AMD EPYC 9755).", "r²SCAN+rVV10 search for saddles and their ends in the DFT code, with the learned potential PET-MAD choosing the steps (115 atoms): 4,044 s on 16 vCPUs (Intel Xeon).", "rev-vdW-DF2 single point of a molecule in the DFT code, with a search for lower electronic states, 4 runs (11 atoms): 26 to 96 s each on 8 vCPUs (AMD EPYC, Intel Xeon).", "RPBE single point of a molecule in the DFT code, with a search for lower electronic states, 4 runs (11 atoms): 13 to 16 s each on 8 vCPUs (AMD EPYC, AMD EPYC 9755).", "HSE06-D3(BJ) single point of a molecule in the DFT code, with a search for lower electronic states, 4 runs (11 atoms): 33 to 35 s each on 8 vCPUs (AMD EPYC, AMD EPYC 9755).", "ωB97M-V single point of a molecule in the DFT code, with a search for lower electronic states, 2 runs (11 atoms): 112 to 746 s each on 8 vCPUs (AMD EPYC, Intel Xeon).", "rev-vdW-DF2 single point, with a search for lower electronic states, 3 runs (104 atoms): 31 to 259 s each on 16 vCPUs (AMD EPYC, Intel Xeon).", "RPBE single point, with a search for lower electronic states, 3 runs (104 atoms): 21 to 60 s each on 16 vCPUs (AMD EPYC, Intel Xeon).", "HSE06-D3(BJ) single point, with a search for lower electronic states (104 atoms): 155 s on 16 vCPUs (AMD EPYC).", "ωB97M-V single point, with a search for lower electronic states (104 atoms): 1,062 s on 16 vCPUs (Intel Xeon).", "rev-vdW-DF2 single points on 4 structures in the DFT code, with a search for lower electronic states (115 atoms): 178 s on 16 vCPUs (AMD EPYC).", "RPBE single points on 4 structures in the DFT code, with a search for lower electronic states (115 atoms): 106 s on 16 vCPUs (AMD EPYC).", "HSE06-D3(BJ) single points on 4 structures in the DFT code, with a search for lower electronic states (115 atoms): 96 s on one H100.", "ωB97M-V single points on 4 structures in the DFT code, with a search for lower electronic states (115 atoms): 110 s on one H100.", "r²SCAN+rVV10 force constants by finite differences in the DFT code, 5 runs (104 to 115 atoms): 277 to 1,352 s each on 16 vCPUs (AMD EPYC, Intel Xeon).", "r²SCAN+rVV10 force constants by finite differences in the DFT code, 2 runs (11 atoms): 260 to 1,268 s each on 8 vCPUs (AMD EPYC, Intel Xeon).", "search for bound states with the learned potential PET-MAD and D3(BJ) (115 atoms): 406 s on 16 vCPUs (AMD EPYC).", "HSE06-D3(BJ) single point, with a search for lower electronic states, 2 runs (104 atoms): 11 to 12 s each on one H200.", "ωB97M-V single point, with a search for lower electronic states, 2 runs (104 atoms): 23 to 33 s each on one H200.", "search for low forms with the learned potential PET-MAD and D3(BJ) (104 atoms): 915 s on 16 vCPUs (AMD EPYC).", "r²SCAN+rVV10 relaxation of a molecule in the DFT code, with the learned potential OrbMol-v2 choosing the steps, 2 runs (11 atoms): 19 to 20 s each on 16 vCPUs (AMD EPYC).", "a run of the DFT code that needed more memory, 2 runs (11 atoms): 52 to 53 s each on 8 vCPUs (AMD EPYC).", "ωB97M-V single point of a molecule in the DFT code, with a search for lower electronic states, 2 runs (11 atoms): 19 to 21 s each on one H200."]}